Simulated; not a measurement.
{"subject": "A step of wet etching: the Si–N bond of Si(SiH₃)(NH₂)₂–NHSiH₃, attacked in water by HF with H₃O⁺, with 3 further water molecules", "context": "The cluster is a free molecule that stands for one site of silicon-rich nitride, with no lattice to hold it. The etchant is met in acidified HF. Clusters and etchants are crossed systematically, so this needn't be a workable etch, and one step's rate isn't a film's etch rate.", "cluster_smiles": "N[Si:1](N)([SiH3])[NH:2][SiH3]", "etchant_smiles": "[FH:3].[OH3+]", "numbered_atoms": "1 is the centre, 2 leaves it, and 3 or an atom like it attacks. Protons on N, O, S and halogens are free to move, so the names are of the starting forms.", "total_charge": 1, "method": {"search": "A learned potential (OrbMol-v2), with a correction for the solvent that we fitted to DFT, searched at random for the complexes, intermediates and saddles, with protons passing directly or by way of the other molecules. It kept only paths on which the named etchant breaks the named bond, though a water may bind the centre too, and which leave the cluster's other bonds whole. So an attack by another of the molecules, on another bond or on a capping group may be faster. Most of that search ran on a quicker network that we taught to copy the potential, which then refined the lowest. All structures are closed shells, so no path by way of radicals, or of the solid's own electrons and holes, was searched.", "structures_and_vibrations": "B3LYP-D4 in PySCF, in a C-PCM continuum of water with SMD's radii (but at least 2 Å for metals), then converged the lowest candidates, followed each saddle downhill to both its ends by relaxations in short steps, and gave the vibrations, by differences of its forces. Its basis is def2-SVP on H to F, and def2-TZVP on heavier atoms without the main groups' f functions, with diffuse functions on N, chalcogens and halogens. Every structure, vibration and energy here is from DFT or beyond. ", "energies": "Final energies are single points by PySCF, in the def2-TZVPD basis with density fitting, in SMD's continuum of water at 25 °C, with SMD18's radii for Br and I and at least 2 Å for each metal. Elements past Kr have def2's scalar-relativistic core potentials, and there is no other relativity, no spin–orbit coupling and no counterpoise correction. The second continuum is C-PCM, with 1.2 times the van der Waals radii (1.32 Å for H, and at least 2.4 Å for metals) and no surface tensions. The values in a vacuum are on the same structures. There most ions with two or more negative charges don't bind their last electrons, which only the basis holds in. CCSD(T) is a composite estimate of its basis limit in a vacuum, with ωB97M-V's solvation energy added: Hartree–Fock in quadruple zeta, MP2's correlation extrapolated from triple and quadruple zeta (both by PySCF), and Psi4's DLPNO-CCSD(T) less its local MP2 in triple zeta, with its normal cut-offs, but for a tight one on pairs and looser ones on triples. The bases are jun-cc-pV(n+d)Z for H, B to F and Al to Cl, cc-pwCVnZ for the d block, and aug-cc-pwCVnZ less its highest diffuse shell for the heavier p block, with core potentials from Cu on. The d block's outer cores and the heavier p block's d shells are correlated, and other cores are frozen. On 14 small reactions of ours, the local approximation was 0.014 eV (0.6% of their mean size) from canonical CCSD(T) on average, and at most 0.04 eV (3%), and bound every complex a little too weakly.", "charges_and_bond_orders": "Charges, Wiberg's bond orders (both in intrinsic atomic orbitals) and frontier levels are ωB97M-V's in SMD. Atoms are numbered by their lines in that point's own structure, and angles are in degrees.", "free_energies": "A free energy adds to each method's energy the zero-point and thermal terms of a rigid rotor and harmonic oscillator, with Grimme's free-rotor entropy for soft modes, at 1 mol/L. Each state is the lowest arrangement that was found for it, with no symmetry number or entropy of conformers, so values are for one bond. Changes of conformer and of hydrogen bonds, the moves of protons away from an intermediate's centre or within the reactants' and products' complexes, and a metal's uptake of water are all taken to be fast.", "barriers_and_rates": "The barrier is the largest rise in free energy along the path, from the separate reactants, their complex, or any intermediate that is reached before that rise's top. B3LYP-D4, with estimated thermal terms, judges which minima off the path are so reached. But where such a minimum seemed deep enough to raise the barrier, and its way in lay within about 30 kJ/mol of that top, ωB97M-V at 25 °C settles it for all methods. Every method's barrier is along the path that is lowest by ωB97M-V, which needn't be its own lowest. Rates are Eyring's, with no tunnelling or recrossing. The continuum is that of pure water at 25 °C at every temperature, which is a rough stand-in for a hot or concentrated bath, and its own entropy is counted in the energy. Bringing molecules together costs a gas's entropy here, so a barrier from the separate reactants probably grows too fast with temperature, by roughly 15 kJ/mol in 100 K, and these rates give no reliable activation energy."}, "known_errors": "These calculations missed their check against measurements, in every method. On 31 measured rates of molecules in water, ωB97M-V's barriers are 13 kJ/mol (17%) off on average, which is over a hundredfold in rate. It orders 49 of 53 clearly different pairs of molecules' rates rightly, but its differences are about as far off as the measured ones are large. Against 19 etch rates of Si, Ge and their compounds, each taken as one site's barrier, it's 27 kJ/mol (30%) off, and orders only 16 of 21 clear pairs rightly, so it doesn't predict selectivities. Its 22 activation energies are 30 kJ/mol (51%) too low on average. No molecule tested an oxidation, fluoride's attack on Si, or any bond of Si or Ge but Si–O, and nothing tested HfO₂, ZrO₂, a low-k film or any III–V compound but AlN. For Si–N bonds, ωB97M-V's barriers are 38 kJ/mol (40%) too low on average against six etch rates of silicon nitride, and they wrongly make it faster than silica in dilute HF. In our own tests, three new searches in place of the one, with an earlier and less thorough way of following them up, moved 102 barriers by 4 kJ/mol (6%) on average, 13 of them by over 10, and by at most 26. Converging and vibrating the structures again in a triple-zeta basis on every atom moved 21 smaller cases' barriers by 1.2 kJ/mol (1.4%) on average, and by at most 4. The forces leave out the grid's response. Adding it, on a finer grid, moved 34 structures' free energies by 0.3 kJ/mol on average (0.4% of a typical barrier), and by at most 3.", "separate_reactants": {"about": "The zero of every level is the cluster alone at 1 mol/L, and the etchant together with its waters at 1 mol/L, each in the continuum. That leaves out the coming together of HF and H₃O⁺ from a dilute bath, whose free energy is +21 kJ/mol by ωB97M-V at 1 mol/L, from three waters round each.", "cluster": {"centre": "Si2", "centre's_charge": 1.38, "centre's_neighbours": [{"atoms": "Si2–N5", "group": "NH(Si), which leaves", "length_ang": 1.729, "bond_order": 0.77, "charge": -1.19, "hydrogen_bonds_accepted": 0}, {"atoms": "Si2–N1", "group": "NH₂", "length_ang": 1.723, "bond_order": 0.83, "charge": -1.04, "hydrogen_bonds_accepted": 0, "angle_from_the_leaving_atom": 106}, {"atoms": "Si2–N3", "group": "NH₂", "length_ang": 1.726, "bond_order": 0.81, "charge": -1.04, "hydrogen_bonds_accepted": 0, "angle_from_the_leaving_atom": 103}, {"atoms": "Si2–Si4", "group": "SiH₃", "length_ang": 2.352, "bond_order": 0.91, "charge": 0.29, "angle_from_the_leaving_atom": 114}], "highest_filled_eV": -9.149, "lowest_empty_eV": 0.913}, "etchant_with_its_waters": {"molecules": "HF + H₃O⁺ + 3 H₂O", "highest_filled_eV": -12.274, "imaginary_modes_counted_as_real_per_cm": ["30i"]}}, "mechanism": "associative: the centre takes a new group, and the bond breaks afterwards", "lowest_path_found": [{"point": "the reactants' complex", "molecules": "Si₃H₁₃N₃²⁺ + F⁻ + 4 H₂O", "free_energy_at_25_C_kJ_per_mol": {"ωB97M-V": -20.9, "PBE0-D3(BJ)": -28.0, "r²SCAN-D4": -21.6, "LC-ωPBE-D3(BJ)": -26.6, "ωB97M-V in C-PCM": -26.2}, "energy_without_thermal_terms_by_ωB97M-V_kJ_per_mol": -98.8, "centre": "Si2", "centre's_charge": 1.33, "centre's_neighbours": [{"atoms": "Si2–N5", "group": "NH(Si), which leaves", "length_ang": 1.689, "bond_order": 0.94, "charge": -1.16, "hydrogen_bonds_accepted": 0}, {"atoms": "Si2–N1", "group": "NH₃", "length_ang": 1.826, "bond_order": 0.63, "charge": -0.8, "hydrogen_bonds_accepted": 0, "angle_from_the_leaving_atom": 110}, {"atoms": "Si2–N3", "group": "NH₃", "length_ang": 1.813, "bond_order": 0.66, "charge": -0.81, "hydrogen_bonds_accepted": 0, "angle_from_the_leaving_atom": 108}, {"atoms": "Si2–Si4", "group": "SiH₃", "length_ang": 2.343, "bond_order": 0.96, "charge": 0.4, "angle_from_the_leaving_atom": 117}]}, {"point": "saddle 1", "what": "Between the two ends of its descents, Si2–O11 forms.", "unstable_mode_per_cm": "54i", "that_mode_mostly_changes": ["Si2–O11"], "free_energy_at_25_C_kJ_per_mol": {"ωB97M-V": -19.9, "PBE0-D3(BJ)": -14.4, "r²SCAN-D4": -13.0, "LC-ωPBE-D3(BJ)": -22.1, "ωB97M-V in C-PCM": -24.2}, "energy_without_thermal_terms_by_ωB97M-V_kJ_per_mol": -100.3, "centre": "Si2", "centre's_charge": 1.31, "centre's_neighbours": [{"atoms": "Si2–N5", "group": "NH(Si), which leaves", "length_ang": 1.697, "bond_order": 0.9, "charge": -1.16, "hydrogen_bonds_accepted": 0}, {"atoms": "Si2–N1", "group": "NH₃", "length_ang": 1.83, "bond_order": 0.63, "charge": -0.8, "hydrogen_bonds_accepted": 0, "angle_from_the_leaving_atom": 118}, {"atoms": "Si2–N3", "group": "NH₃", "length_ang": 1.866, "bond_order": 0.59, "charge": -0.78, "hydrogen_bonds_accepted": 0, "angle_from_the_leaving_atom": 99}, {"atoms": "Si2–Si4", "group": "SiH₃", "length_ang": 2.333, "bond_order": 0.95, "charge": 0.41, "angle_from_the_leaving_atom": 122}, {"atoms": "Si2–O11", "group": "OH₂", "length_ang": 2.476, "bond_order": 0.14, "charge": -0.76, "hydrogen_bonds_accepted": 0, "angle_from_the_leaving_atom": 84}]}, {"point": "intermediate 1", "what": "an adduct", "molecules": "Si₃H₁₅N₃O²⁺ + F⁻ + 3 H₂O", "free_energy_at_25_C_kJ_per_mol": {"ωB97M-V": -34.9, "PBE0-D3(BJ)": -36.4, "r²SCAN-D4": -40.0, "LC-ωPBE-D3(BJ)": -41.3, "ωB97M-V in C-PCM": -37.6}, "energy_without_thermal_terms_by_ωB97M-V_kJ_per_mol": -127.9, "centre": "Si2", "centre's_charge": 1.34, "centre's_neighbours": [{"atoms": "Si2–N5", "group": "NH(Si), which leaves", "length_ang": 1.715, "bond_order": 0.85, "charge": -1.16, "hydrogen_bonds_accepted": 0}, {"atoms": "Si2–N1", "group": "NH₃", "length_ang": 1.866, "bond_order": 0.59, "charge": -0.79, "hydrogen_bonds_accepted": 0, "angle_from_the_leaving_atom": 118}, {"atoms": "Si2–N3", "group": "NH₃", "length_ang": 2.009, "bond_order": 0.45, "charge": -0.77, "hydrogen_bonds_accepted": 0, "angle_from_the_leaving_atom": 90}, {"atoms": "Si2–Si4", "group": "SiH₃", "length_ang": 2.356, "bond_order": 0.92, "charge": 0.34, "angle_from_the_leaving_atom": 125}, {"atoms": "Si2–O11", "group": "OH₂", "length_ang": 1.868, "bond_order": 0.45, "charge": -0.73, "hydrogen_bonds_accepted": 0, "angle_from_the_leaving_atom": 90}]}, {"point": "saddle 2", "what": "Between the two ends of its descents, H27 moves from O10 to F7 and H30 moves from O11 to O10.", "unstable_mode_per_cm": "637i", "that_mode_mostly_changes": ["O10–H30", "O11–H30"], "free_energy_at_25_C_kJ_per_mol": {"ωB97M-V": -38.7, "PBE0-D3(BJ)": -40.9, "r²SCAN-D4": -44.6, "LC-ωPBE-D3(BJ)": -47.2, "ωB97M-V in C-PCM": -33.6}, "energy_without_thermal_terms_by_ωB97M-V_kJ_per_mol": -113.6, "note": "By ωB97M-V, with the thermal terms, it lies under a neighbouring minimum, and so is no barrier from that side.", "centre": "Si2", "centre's_charge": 1.35, "centre's_neighbours": [{"atoms": "Si2–N5", "group": "NH(Si), which leaves", "length_ang": 1.717, "bond_order": 0.84, "charge": -1.16, "hydrogen_bonds_accepted": 0}, {"atoms": "Si2–N1", "group": "NH₃", "length_ang": 2.053, "bond_order": 0.42, "charge": -0.77, "hydrogen_bonds_accepted": 0, "angle_from_the_leaving_atom": 88}, {"atoms": "Si2–N3", "group": "NH₃", "length_ang": 1.871, "bond_order": 0.57, "charge": -0.78, "hydrogen_bonds_accepted": 0, "angle_from_the_leaving_atom": 117}, {"atoms": "Si2–Si4", "group": "SiH₃", "length_ang": 2.354, "bond_order": 0.92, "charge": 0.34, "angle_from_the_leaving_atom": 128}, {"atoms": "Si2–O11", "group": "OH₂", "length_ang": 1.801, "bond_order": 0.51, "charge": -0.79, "hydrogen_bonds_accepted": 0, "angle_from_the_leaving_atom": 94}], "other_changing_bonds": [{"atoms": "F7–H27", "length_ang": 1.43, "bond_order": 0.2}, {"atoms": "O10–H27", "length_ang": 1.037, "bond_order": 0.63}, {"atoms": "O10–H30", "length_ang": 1.218, "bond_order": 0.41}, {"atoms": "O11–H30", "length_ang": 1.2, "bond_order": 0.43}]}, {"point": "intermediate 2", "what": "an adduct", "molecules": "Si₃H₁₄N₃O⁺ + HF + 3 H₂O", "free_energy_at_25_C_kJ_per_mol": {"ωB97M-V": -80.1, "PBE0-D3(BJ)": -78.9, "r²SCAN-D4": -81.6, "LC-ωPBE-D3(BJ)": -83.5, "ωB97M-V in C-PCM": -82.6}, "energy_without_thermal_terms_by_ωB97M-V_kJ_per_mol": -162.6, "centre": "Si2", "centre's_charge": 1.37, "centre's_neighbours": [{"atoms": "Si2–N5", "group": "NH(Si), which leaves", "length_ang": 1.73, "bond_order": 0.79, "charge": -1.18, "hydrogen_bonds_accepted": 0}, {"atoms": "Si2–N1", "group": "NH₃", "length_ang": 2.011, "bond_order": 0.44, "charge": -0.77, "hydrogen_bonds_accepted": 0, "angle_from_the_leaving_atom": 90}, {"atoms": "Si2–N3", "group": "NH₃", "length_ang": 2.023, "bond_order": 0.42, "charge": -0.76, "hydrogen_bonds_accepted": 0, "angle_from_the_leaving_atom": 92}, {"atoms": "Si2–Si4", "group": "SiH₃", "length_ang": 2.36, "bond_order": 0.9, "charge": 0.31, "angle_from_the_leaving_atom": 120}, {"atoms": "Si2–O11", "group": "OH", "length_ang": 1.669, "bond_order": 0.72, "charge": -0.89, "hydrogen_bonds_accepted": 1, "angle_from_the_leaving_atom": 121}], "imaginary_modes_counted_as_real_per_cm": ["21i"]}, {"point": "saddle 3", "what": "Between the two ends of its descents, Si2–F7 forms, H26 moves from F7 to O9 and H28 moves from O9 to O10.", "unstable_mode_per_cm": "166i", "that_mode_mostly_changes": ["Si2–F7", "F7–H26", "O9–H26"], "free_energy_at_25_C_kJ_per_mol": {"ωB97M-V": -44.5, "PBE0-D3(BJ)": -37.3, "r²SCAN-D4": -45.2, "LC-ωPBE-D3(BJ)": -45.0, "ωB97M-V in C-PCM": -41.9}, "energy_without_thermal_terms_by_ωB97M-V_kJ_per_mol": -124.6, "centre": "Si2", "centre's_charge": 1.38, "centre's_neighbours": [{"atoms": "Si2–N5", "group": "NH(Si), which leaves", "length_ang": 1.747, "bond_order": 0.74, "charge": -1.19, "hydrogen_bonds_accepted": 0}, {"atoms": "Si2–N1", "group": "NH₃", "length_ang": 2.012, "bond_order": 0.43, "charge": -0.76, "hydrogen_bonds_accepted": 0, "angle_from_the_leaving_atom": 97}, {"atoms": "Si2–N3", "group": "NH₃", "length_ang": 2.016, "bond_order": 0.42, "charge": -0.74, "hydrogen_bonds_accepted": 0, "angle_from_the_leaving_atom": 96}, {"atoms": "Si2–Si4", "group": "SiH₃", "length_ang": 2.369, "bond_order": 0.89, "charge": 0.32, "angle_from_the_leaving_atom": 106}, {"atoms": "Si2–F7", "group": "F", "length_ang": 2.281, "bond_order": 0.17, "charge": -0.61, "hydrogen_bonds_accepted": 1, "angle_from_the_leaving_atom": 177}, {"atoms": "Si2–O11", "group": "OH", "length_ang": 1.709, "bond_order": 0.63, "charge": -0.87, "hydrogen_bonds_accepted": 1, "angle_from_the_leaving_atom": 98}], "other_changing_bonds": [{"atoms": "F7–H26", "length_ang": 1.224, "bond_order": 0.33}, {"atoms": "O9–H26", "length_ang": 1.133, "bond_order": 0.49}, {"atoms": "O9–H28", "length_ang": 1.033, "bond_order": 0.64}, {"atoms": "O10–H28", "length_ang": 1.523, "bond_order": 0.2}]}, {"point": "intermediate 3", "what": "an adduct", "molecules": "Si₃H₁₄N₃OF + H₃O⁺ + 2 H₂O", "free_energy_at_25_C_kJ_per_mol": {"ωB97M-V": -66.8, "PBE0-D3(BJ)": -61.5, "r²SCAN-D4": -70.1, "LC-ωPBE-D3(BJ)": -66.3, "ωB97M-V in C-PCM": -64.4}, "energy_without_thermal_terms_by_ωB97M-V_kJ_per_mol": -154.6, "centre": "Si2", "centre's_charge": 1.46, "centre's_neighbours": [{"atoms": "Si2–N5", "group": "NH(Si), which leaves", "length_ang": 1.828, "bond_order": 0.62, "charge": -1.15, "hydrogen_bonds_accepted": 1}, {"atoms": "Si2–N1", "group": "NH₃", "length_ang": 2.049, "bond_order": 0.41, "charge": -0.76, "hydrogen_bonds_accepted": 0, "angle_from_the_leaving_atom": 174}, {"atoms": "Si2–N3", "group": "NH₃", "length_ang": 1.998, "bond_order": 0.42, "charge": -0.74, "hydrogen_bonds_accepted": 0, "angle_from_the_leaving_atom": 91}, {"atoms": "Si2–Si4", "group": "SiH₃", "length_ang": 2.405, "bond_order": 0.82, "charge": 0.22, "angle_from_the_leaving_atom": 95}, {"atoms": "Si2–F7", "group": "F", "length_ang": 1.73, "bond_order": 0.47, "charge": -0.64, "hydrogen_bonds_accepted": 0, "angle_from_the_leaving_atom": 93}, {"atoms": "Si2–O9", "group": "OH", "length_ang": 1.785, "bond_order": 0.54, "charge": -0.84, "hydrogen_bonds_accepted": 1, "angle_from_the_leaving_atom": 92}]}, {"point": "saddle 4", "what": "Between the two ends of its descents, H26 moves from O8 to N5 and H29 moves from O10 to O8.", "unstable_mode_per_cm": "628i", "that_mode_mostly_changes": ["O10–H29", "O8–H29"], "free_energy_at_25_C_kJ_per_mol": {"ωB97M-V": -64.0, "PBE0-D3(BJ)": -62.2, "r²SCAN-D4": -72.9, "LC-ωPBE-D3(BJ)": -65.9, "ωB97M-V in C-PCM": -62.8}, "energy_without_thermal_terms_by_ωB97M-V_kJ_per_mol": -146.0, "centre": "Si2", "centre's_charge": 1.46, "centre's_neighbours": [{"atoms": "Si2–N5", "group": "NH(Si), which leaves", "length_ang": 1.866, "bond_order": 0.58, "charge": -1.11, "hydrogen_bonds_accepted": 1}, {"atoms": "Si2–N1", "group": "NH₃", "length_ang": 2.042, "bond_order": 0.41, "charge": -0.75, "hydrogen_bonds_accepted": 0, "angle_from_the_leaving_atom": 174}, {"atoms": "Si2–N3", "group": "NH₃", "length_ang": 1.979, "bond_order": 0.43, "charge": -0.74, "hydrogen_bonds_accepted": 0, "angle_from_the_leaving_atom": 91}, {"atoms": "Si2–Si4", "group": "SiH₃", "length_ang": 2.413, "bond_order": 0.82, "charge": 0.21, "angle_from_the_leaving_atom": 95}, {"atoms": "Si2–F7", "group": "F", "length_ang": 1.734, "bond_order": 0.46, "charge": -0.64, "hydrogen_bonds_accepted": 0, "angle_from_the_leaving_atom": 92}, {"atoms": "Si2–O9", "group": "OH", "length_ang": 1.766, "bond_order": 0.57, "charge": -0.88, "hydrogen_bonds_accepted": 1, "angle_from_the_leaving_atom": 95}], "other_changing_bonds": [{"atoms": "N5–H26", "length_ang": 1.552, "bond_order": 0.24}, {"atoms": "O8–H26", "length_ang": 1.07, "bond_order": 0.6}, {"atoms": "O8–H29", "length_ang": 1.167, "bond_order": 0.46}, {"atoms": "O10–H29", "length_ang": 1.257, "bond_order": 0.38}]}, {"point": "intermediate 4", "what": "an adduct", "molecules": "Si₃H₁₅N₃OF⁺ + 3 H₂O", "free_energy_at_25_C_kJ_per_mol": {"ωB97M-V": -120.2, "PBE0-D3(BJ)": -109.1, "r²SCAN-D4": -113.9, "LC-ωPBE-D3(BJ)": -121.0, "ωB97M-V in C-PCM": -121.9}, "energy_without_thermal_terms_by_ωB97M-V_kJ_per_mol": -214.5, "centre": "Si2", "centre's_charge": 1.45, "centre's_neighbours": [{"atoms": "Si2–N5", "group": "NH₂(Si), which leaves", "length_ang": 2.016, "bond_order": 0.43, "charge": -0.91, "hydrogen_bonds_accepted": 0}, {"atoms": "Si2–N1", "group": "NH₃", "length_ang": 1.985, "bond_order": 0.45, "charge": -0.76, "hydrogen_bonds_accepted": 0, "angle_from_the_leaving_atom": 177}, {"atoms": "Si2–N3", "group": "NH₃", "length_ang": 1.956, "bond_order": 0.48, "charge": -0.77, "hydrogen_bonds_accepted": 0, "angle_from_the_leaving_atom": 90}, {"atoms": "Si2–Si4", "group": "SiH₃", "length_ang": 2.403, "bond_order": 0.85, "charge": 0.25, "angle_from_the_leaving_atom": 91}, {"atoms": "Si2–F7", "group": "F", "length_ang": 1.717, "bond_order": 0.48, "charge": -0.63, "hydrogen_bonds_accepted": 0, "angle_from_the_leaving_atom": 91}, {"atoms": "Si2–O11", "group": "OH", "length_ang": 1.737, "bond_order": 0.58, "charge": -0.9, "hydrogen_bonds_accepted": 1, "angle_from_the_leaving_atom": 88}]}, {"point": "saddle 5", "what": "Between the two ends of its descents, Si2–N5 breaks.", "unstable_mode_per_cm": "93i", "that_mode_mostly_changes": ["Si2–N5"], "free_energy_at_25_C_kJ_per_mol": {"ωB97M-V": -105.6, "PBE0-D3(BJ)": -92.4, "r²SCAN-D4": -99.9, "LC-ωPBE-D3(BJ)": -101.5, "ωB97M-V in C-PCM": -111.9}, "energy_without_thermal_terms_by_ωB97M-V_kJ_per_mol": -191.1, "centre": "Si2", "centre's_charge": 1.47, "centre's_neighbours": [{"atoms": "Si2–N5", "group": "NH₂(Si), which leaves", "length_ang": 2.612, "bond_order": 0.17, "charge": -0.99, "hydrogen_bonds_accepted": 0}, {"atoms": "Si2–N1", "group": "NH₃", "length_ang": 1.948, "bond_order": 0.49, "charge": -0.77, "hydrogen_bonds_accepted": 0, "angle_from_the_leaving_atom": 88}, {"atoms": "Si2–N3", "group": "NH₃", "length_ang": 1.968, "bond_order": 0.46, "charge": -0.76, "hydrogen_bonds_accepted": 0, "angle_from_the_leaving_atom": 88}, {"atoms": "Si2–Si4", "group": "SiH₃", "length_ang": 2.367, "bond_order": 0.89, "charge": 0.29, "angle_from_the_leaving_atom": 76}, {"atoms": "Si2–F7", "group": "F", "length_ang": 1.664, "bond_order": 0.54, "charge": -0.6, "hydrogen_bonds_accepted": 0, "angle_from_the_leaving_atom": 76}, {"atoms": "Si2–O9", "group": "OH", "length_ang": 1.692, "bond_order": 0.66, "charge": -0.88, "hydrogen_bonds_accepted": 1, "angle_from_the_leaving_atom": 176}]}, {"point": "the products' complex", "molecules": "Si₂H₁₀N₂OF⁺ + SiH₅N + 3 H₂O", "free_energy_at_25_C_kJ_per_mol": {"ωB97M-V": -133.0, "PBE0-D3(BJ)": -125.4, "r²SCAN-D4": -133.6, "LC-ωPBE-D3(BJ)": -130.6, "ωB97M-V in C-PCM": -137.6}, "energy_without_thermal_terms_by_ωB97M-V_kJ_per_mol": -210.4, "centre": "Si2", "centre's_charge": 1.48, "centre's_neighbours": [{"atoms": "Si2–N5", "group": "NH₂(Si), which leaves", "length_ang": 3.873, "bond_order": 0, "charge": -0.99, "hydrogen_bonds_accepted": 1}, {"atoms": "Si2–N1", "group": "NH₃", "length_ang": 1.97, "bond_order": 0.47, "charge": -0.78, "hydrogen_bonds_accepted": 0}, {"atoms": "Si2–N3", "group": "NH₃", "length_ang": 1.978, "bond_order": 0.45, "charge": -0.76, "hydrogen_bonds_accepted": 0}, {"atoms": "Si2–Si4", "group": "SiH₃", "length_ang": 2.356, "bond_order": 0.9, "charge": 0.32}, {"atoms": "Si2–F7", "group": "F", "length_ang": 1.644, "bond_order": 0.58, "charge": -0.6, "hydrogen_bonds_accepted": 0}, {"atoms": "Si2–O9", "group": "OH", "length_ang": 1.649, "bond_order": 0.75, "charge": -0.88, "hydrogen_bonds_accepted": 2}]}], "another_path": {"mechanism": "associative: the centre takes a new group, and the bond breaks afterwards", "points": ["the reactants' complex", "saddle 1", "intermediate 1", "saddle 2", "intermediate 2", "saddle 3", "intermediate 3", {"point": "saddle 6", "what": "Between the two ends of its descents, H28 moves from O10 to O9.", "unstable_mode_per_cm": "532i", "that_mode_mostly_changes": ["O9–H28", "O10–H28"], "free_energy_at_25_C_kJ_per_mol": {"ωB97M-V": -70.1, "PBE0-D3(BJ)": -65.4, "r²SCAN-D4": -73.9, "LC-ωPBE-D3(BJ)": -70.9, "ωB97M-V in C-PCM": -69.2}, "energy_without_thermal_terms_by_ωB97M-V_kJ_per_mol": -155.3, "note": "By ωB97M-V, with the thermal terms, it lies under a neighbouring minimum, and so is no barrier from that side.", "centre": "Si2", "centre's_charge": 1.45, "centre's_neighbours": [{"atoms": "Si2–N5", "group": "NH(Si), which leaves", "length_ang": 1.826, "bond_order": 0.62, "charge": -1.16, "hydrogen_bonds_accepted": 1}, {"atoms": "Si2–N1", "group": "NH₃", "length_ang": 2.034, "bond_order": 0.42, "charge": -0.75, "hydrogen_bonds_accepted": 0, "angle_from_the_leaving_atom": 175}, {"atoms": "Si2–N3", "group": "NH₃", "length_ang": 1.975, "bond_order": 0.44, "charge": -0.75, "hydrogen_bonds_accepted": 0, "angle_from_the_leaving_atom": 92}, {"atoms": "Si2–Si4", "group": "SiH₃", "length_ang": 2.405, "bond_order": 0.83, "charge": 0.23, "angle_from_the_leaving_atom": 95}, {"atoms": "Si2–F7", "group": "F", "length_ang": 1.718, "bond_order": 0.47, "charge": -0.63, "hydrogen_bonds_accepted": 0, "angle_from_the_leaving_atom": 93}, {"atoms": "Si2–O9", "group": "OH", "length_ang": 1.835, "bond_order": 0.48, "charge": -0.78, "hydrogen_bonds_accepted": 1, "angle_from_the_leaving_atom": 94}], "other_changing_bonds": [{"atoms": "O9–H28", "length_ang": 1.209, "bond_order": 0.42}, {"atoms": "O10–H28", "length_ang": 1.207, "bond_order": 0.42}]}, {"point": "intermediate 5", "what": "an adduct", "molecules": "Si₃H₁₅N₃OF⁺ + 3 H₂O", "free_energy_at_25_C_kJ_per_mol": {"ωB97M-V": -80.3, "PBE0-D3(BJ)": -68.6, "r²SCAN-D4": -73.5, "LC-ωPBE-D3(BJ)": -78.4, "ωB97M-V in C-PCM": -81.9}, "energy_without_thermal_terms_by_ωB97M-V_kJ_per_mol": -168.1, "centre": "Si2", "centre's_charge": 1.43, "centre's_neighbours": [{"atoms": "Si2–N5", "group": "NH(Si), which leaves", "length_ang": 1.782, "bond_order": 0.69, "charge": -1.19, "hydrogen_bonds_accepted": 0}, {"atoms": "Si2–N1", "group": "NH₃", "length_ang": 1.976, "bond_order": 0.46, "charge": -0.75, "hydrogen_bonds_accepted": 0, "angle_from_the_leaving_atom": 93}, {"atoms": "Si2–N3", "group": "NH₃", "length_ang": 1.983, "bond_order": 0.46, "charge": -0.74, "hydrogen_bonds_accepted": 0, "angle_from_the_leaving_atom": 93}, {"atoms": "Si2–Si4", "group": "SiH₃", "length_ang": 2.398, "bond_order": 0.85, "charge": 0.25, "angle_from_the_leaving_atom": 99}, {"atoms": "Si2–F7", "group": "F", "length_ang": 1.751, "bond_order": 0.45, "charge": -0.62, "hydrogen_bonds_accepted": 1, "angle_from_the_leaving_atom": 172}, {"atoms": "Si2–O11", "group": "OH₂", "length_ang": 1.903, "bond_order": 0.4, "charge": -0.7, "hydrogen_bonds_accepted": 0, "angle_from_the_leaving_atom": 87}]}, {"point": "saddle 7", "what": "Between the two ends of its descents, Si2–O11 breaks.", "unstable_mode_per_cm": "42i", "that_mode_mostly_changes": ["Si2–O11"], "free_energy_at_25_C_kJ_per_mol": {"ωB97M-V": -76.7, "PBE0-D3(BJ)": -63.8, "r²SCAN-D4": -68.2, "LC-ωPBE-D3(BJ)": -73.5, "ωB97M-V in C-PCM": -77.7}, "energy_without_thermal_terms_by_ωB97M-V_kJ_per_mol": -159.8, "centre": "Si2", "centre's_charge": 1.42, "centre's_neighbours": [{"atoms": "Si2–N5", "group": "NH(Si), which leaves", "length_ang": 1.739, "bond_order": 0.76, "charge": -1.19, "hydrogen_bonds_accepted": 0}, {"atoms": "Si2–N1", "group": "NH₃", "length_ang": 1.976, "bond_order": 0.46, "charge": -0.76, "hydrogen_bonds_accepted": 0, "angle_from_the_leaving_atom": 98}, {"atoms": "Si2–N3", "group": "NH₃", "length_ang": 1.978, "bond_order": 0.47, "charge": -0.74, "hydrogen_bonds_accepted": 0, "angle_from_the_leaving_atom": 97}, {"atoms": "Si2–Si4", "group": "SiH₃", "length_ang": 2.373, "bond_order": 0.9, "charge": 0.31, "angle_from_the_leaving_atom": 108}, {"atoms": "Si2–F7", "group": "F", "length_ang": 1.682, "bond_order": 0.52, "charge": -0.59, "hydrogen_bonds_accepted": 1, "angle_from_the_leaving_atom": 100}, {"atoms": "Si2–O11", "group": "OH₂", "length_ang": 2.491, "bond_order": 0.15, "charge": -0.76, "hydrogen_bonds_accepted": 0, "angle_from_the_leaving_atom": 175}]}, {"point": "intermediate 6", "what": "an adduct", "molecules": "Si₃H₁₃N₃F⁺ + 4 H₂O", "free_energy_at_25_C_kJ_per_mol": {"ωB97M-V": -103.0, "PBE0-D3(BJ)": -95.7, "r²SCAN-D4": -95.2, "LC-ωPBE-D3(BJ)": -100.9, "ωB97M-V in C-PCM": -111.8}, "energy_without_thermal_terms_by_ωB97M-V_kJ_per_mol": -183.1, "centre": "Si2", "centre's_charge": 1.41, "centre's_neighbours": [{"atoms": "Si2–N5", "group": "NH(Si), which leaves", "length_ang": 1.721, "bond_order": 0.83, "charge": -1.16, "hydrogen_bonds_accepted": 0}, {"atoms": "Si2–N1", "group": "NH₃", "length_ang": 1.867, "bond_order": 0.57, "charge": -0.78, "hydrogen_bonds_accepted": 0, "angle_from_the_leaving_atom": 117}, {"atoms": "Si2–N3", "group": "NH₃", "length_ang": 1.997, "bond_order": 0.45, "charge": -0.78, "hydrogen_bonds_accepted": 0, "angle_from_the_leaving_atom": 90}, {"atoms": "Si2–Si4", "group": "SiH₃", "length_ang": 2.35, "bond_order": 0.91, "charge": 0.33, "angle_from_the_leaving_atom": 127}, {"atoms": "Si2–F7", "group": "F", "length_ang": 1.728, "bond_order": 0.46, "charge": -0.64, "hydrogen_bonds_accepted": 0, "angle_from_the_leaving_atom": 91}]}, {"point": "saddle 8", "what": "Between the two ends of its descents, H30 moves from N3 to O10 and H31 moves from O10 to O11.", "unstable_mode_per_cm": "482i", "that_mode_mostly_changes": ["O11–H31", "O10–H31"], "free_energy_at_25_C_kJ_per_mol": {"ωB97M-V": -65.6, "PBE0-D3(BJ)": -66.6, "r²SCAN-D4": -71.8, "LC-ωPBE-D3(BJ)": -68.0, "ωB97M-V in C-PCM": -66.8}, "energy_without_thermal_terms_by_ωB97M-V_kJ_per_mol": -135.9, "note": "By ωB97M-V, with the thermal terms, it lies under a neighbouring minimum, and so is no barrier from that side.", "centre": "Si2", "centre's_charge": 1.41, "centre's_neighbours": [{"atoms": "Si2–N5", "group": "NH(Si), which leaves", "length_ang": 1.733, "bond_order": 0.79, "charge": -1.17, "hydrogen_bonds_accepted": 0}, {"atoms": "Si2–N1", "group": "NH₃", "length_ang": 2.03, "bond_order": 0.42, "charge": -0.77, "hydrogen_bonds_accepted": 0, "angle_from_the_leaving_atom": 89}, {"atoms": "Si2–N3", "group": "NH₂", "length_ang": 1.772, "bond_order": 0.71, "charge": -0.96, "hydrogen_bonds_accepted": 1, "angle_from_the_leaving_atom": 119}, {"atoms": "Si2–Si4", "group": "SiH₃", "length_ang": 2.352, "bond_order": 0.9, "charge": 0.31, "angle_from_the_leaving_atom": 121}, {"atoms": "Si2–F7", "group": "F", "length_ang": 1.764, "bond_order": 0.43, "charge": -0.61, "hydrogen_bonds_accepted": 1, "angle_from_the_leaving_atom": 90}], "other_changing_bonds": [{"atoms": "N3–H30", "length_ang": 1.559, "bond_order": 0.23}, {"atoms": "O10–H30", "length_ang": 1.06, "bond_order": 0.61}, {"atoms": "O10–H31", "length_ang": 1.159, "bond_order": 0.47}, {"atoms": "O11–H31", "length_ang": 1.266, "bond_order": 0.37}]}, {"point": "intermediate 7", "what": "an adduct", "molecules": "Si₃H₁₂N₃F + H₃O⁺ + 3 H₂O", "free_energy_at_25_C_kJ_per_mol": {"ωB97M-V": -63.9, "PBE0-D3(BJ)": -61.6, "r²SCAN-D4": -65.8, "LC-ωPBE-D3(BJ)": -63.3, "ωB97M-V in C-PCM": -64.0}, "energy_without_thermal_terms_by_ωB97M-V_kJ_per_mol": -143.1, "centre": "Si2", "centre's_charge": 1.41, "centre's_neighbours": [{"atoms": "Si2–N5", "group": "NH(Si), which leaves", "length_ang": 1.735, "bond_order": 0.78, "charge": -1.17, "hydrogen_bonds_accepted": 0}, {"atoms": "Si2–N1", "group": "NH₃", "length_ang": 2.032, "bond_order": 0.42, "charge": -0.77, "hydrogen_bonds_accepted": 0, "angle_from_the_leaving_atom": 89}, {"atoms": "Si2–N3", "group": "NH₂", "length_ang": 1.756, "bond_order": 0.75, "charge": -0.99, "hydrogen_bonds_accepted": 1, "angle_from_the_leaving_atom": 120}, {"atoms": "Si2–Si4", "group": "SiH₃", "length_ang": 2.353, "bond_order": 0.89, "charge": 0.3, "angle_from_the_leaving_atom": 120}, {"atoms": "Si2–F7", "group": "F", "length_ang": 1.771, "bond_order": 0.42, "charge": -0.61, "hydrogen_bonds_accepted": 1, "angle_from_the_leaving_atom": 90}]}, {"point": "saddle 9", "what": "Between the two ends of its descents, H29 moves from O10 to N5.", "unstable_mode_per_cm": "893i", "that_mode_mostly_changes": ["N5–H29", "O10–H29"], "free_energy_at_25_C_kJ_per_mol": {"ωB97M-V": -56.6, "PBE0-D3(BJ)": -55.3, "r²SCAN-D4": -59.6, "LC-ωPBE-D3(BJ)": -58.3, "ωB97M-V in C-PCM": -59.5}, "energy_without_thermal_terms_by_ωB97M-V_kJ_per_mol": -129.7, "centre": "Si2", "centre's_charge": 1.4, "centre's_neighbours": [{"atoms": "Si2–N5", "group": "NH(Si), which leaves", "length_ang": 1.818, "bond_order": 0.63, "charge": -1.07, "hydrogen_bonds_accepted": 1}, {"atoms": "Si2–N1", "group": "NH₃", "length_ang": 2.01, "bond_order": 0.44, "charge": -0.77, "hydrogen_bonds_accepted": 0, "angle_from_the_leaving_atom": 88}, {"atoms": "Si2–N3", "group": "NH₂", "length_ang": 1.71, "bond_order": 0.86, "charge": -1.02, "hydrogen_bonds_accepted": 0, "angle_from_the_leaving_atom": 119}, {"atoms": "Si2–Si4", "group": "SiH₃", "length_ang": 2.353, "bond_order": 0.9, "charge": 0.31, "angle_from_the_leaving_atom": 116}, {"atoms": "Si2–F7", "group": "F", "length_ang": 1.761, "bond_order": 0.43, "charge": -0.61, "hydrogen_bonds_accepted": 1, "angle_from_the_leaving_atom": 89}], "other_changing_bonds": [{"atoms": "N5–H29", "length_ang": 1.337, "bond_order": 0.39}, {"atoms": "O10–H29", "length_ang": 1.188, "bond_order": 0.45}]}, {"point": "intermediate 8", "what": "an adduct", "molecules": "Si₃H₁₃N₃F⁺ + 4 H₂O", "free_energy_at_25_C_kJ_per_mol": {"ωB97M-V": -70.1, "PBE0-D3(BJ)": -65.4, "r²SCAN-D4": -65.2, "LC-ωPBE-D3(BJ)": -69.7, "ωB97M-V in C-PCM": -76.3}, "energy_without_thermal_terms_by_ωB97M-V_kJ_per_mol": -154.4, "centre": "Si2", "centre's_charge": 1.41, "centre's_neighbours": [{"atoms": "Si2–N5", "group": "NH₂(Si), which leaves", "length_ang": 1.863, "bond_order": 0.58, "charge": -0.95, "hydrogen_bonds_accepted": 0}, {"atoms": "Si2–N1", "group": "NH₂", "length_ang": 1.731, "bond_order": 0.83, "charge": -0.99, "hydrogen_bonds_accepted": 1, "angle_from_the_leaving_atom": 118}, {"atoms": "Si2–N3", "group": "NH₃", "length_ang": 2.022, "bond_order": 0.43, "charge": -0.77, "hydrogen_bonds_accepted": 0, "angle_from_the_leaving_atom": 86}, {"atoms": "Si2–Si4", "group": "SiH₃", "length_ang": 2.35, "bond_order": 0.91, "charge": 0.33, "angle_from_the_leaving_atom": 114}, {"atoms": "Si2–F7", "group": "F", "length_ang": 1.719, "bond_order": 0.47, "charge": -0.63, "hydrogen_bonds_accepted": 0, "angle_from_the_leaving_atom": 89}]}, {"point": "held point 1", "what": "No lower saddle was found for this part, in which Si2–N5 breaks. In its place this is the structure relaxed with Si2–N5 held apart, from which DFT falls to the bonded side when it's let go.", "force_left_on_that_bond_eV_per_ang": 0.1, "free_energy_at_25_C_kJ_per_mol": {"ωB97M-V": -57.7, "PBE0-D3(BJ)": -48.0, "r²SCAN-D4": -47.7, "LC-ωPBE-D3(BJ)": -51.4, "ωB97M-V in C-PCM": -63.4}, "energy_without_thermal_terms_by_ωB97M-V_kJ_per_mol": -122.7, "centre": "Si2", "centre's_charge": 1.47, "centre's_neighbours": [{"atoms": "Si2–N5", "group": "NH₂(Si), which leaves", "length_ang": 3.417, "bond_order": 0, "charge": -1.03, "hydrogen_bonds_accepted": 0}, {"atoms": "Si2–N1", "group": "NH₂", "length_ang": 1.702, "bond_order": 0.9, "charge": -1.01, "hydrogen_bonds_accepted": 1, "angle_from_the_leaving_atom": 87}, {"atoms": "Si2–N3", "group": "NH₃", "length_ang": 1.821, "bond_order": 0.63, "charge": -0.81, "hydrogen_bonds_accepted": 0, "angle_from_the_leaving_atom": 73}, {"atoms": "Si2–Si4", "group": "SiH₃", "length_ang": 2.34, "bond_order": 0.95, "charge": 0.39, "angle_from_the_leaving_atom": 64}, {"atoms": "Si2–F7", "group": "F", "length_ang": 1.631, "bond_order": 0.61, "charge": -0.59, "hydrogen_bonds_accepted": 0, "angle_from_the_leaving_atom": 161}]}, "the products' complex"]}, "a_third_path": {"mechanism": "associative: the centre takes a new group, and the bond breaks afterwards", "points": ["the reactants' complex", {"point": "held point 2", "what": "No lower saddle was found for this part, in which Si2–O11 forms and H29 moves from O11 to F7. In its place this is the structure relaxed with Si2–O11 held apart, from which DFT falls to the bonded side when it's let go.", "force_left_on_that_bond_eV_per_ang": 0.07, "free_energy_at_25_C_kJ_per_mol": {"ωB97M-V": -8.0, "PBE0-D3(BJ)": -7.1, "r²SCAN-D4": -4.3, "LC-ωPBE-D3(BJ)": -11.8, "ωB97M-V in C-PCM": -7.4}, "energy_without_thermal_terms_by_ωB97M-V_kJ_per_mol": -85.4, "centre": "Si2", "centre's_charge": 1.33, "centre's_neighbours": [{"atoms": "Si2–N5", "group": "NH(Si), which leaves", "length_ang": 1.686, "bond_order": 0.94, "charge": -1.15, "hydrogen_bonds_accepted": 0}, {"atoms": "Si2–N1", "group": "NH₃", "length_ang": 1.809, "bond_order": 0.66, "charge": -0.82, "hydrogen_bonds_accepted": 0, "angle_from_the_leaving_atom": 109}, {"atoms": "Si2–N3", "group": "NH₃", "length_ang": 1.848, "bond_order": 0.61, "charge": -0.78, "hydrogen_bonds_accepted": 0, "angle_from_the_leaving_atom": 106}, {"atoms": "Si2–Si4", "group": "SiH₃", "length_ang": 2.345, "bond_order": 0.96, "charge": 0.42, "angle_from_the_leaving_atom": 121}, {"atoms": "Si2–O11", "group": "OH₂", "length_ang": 3.368, "bond_order": 0, "charge": -0.83, "hydrogen_bonds_accepted": 0, "angle_from_the_leaving_atom": 79}]}, "intermediate 2", {"point": "saddle 10", "what": "Between the two ends of its descents, Si2–F7 forms, H24 moves from F7 to O8, H26 moves from O9 to O11 and H27 moves from O8 to O9.", "unstable_mode_per_cm": "172i", "that_mode_mostly_changes": ["Si2–F7", "F7–H24", "O8–H24"], "free_energy_at_25_C_kJ_per_mol": {"ωB97M-V": -41.1, "PBE0-D3(BJ)": -32.7, "r²SCAN-D4": -40.7, "LC-ωPBE-D3(BJ)": -40.2, "ωB97M-V in C-PCM": -42.3}, "energy_without_thermal_terms_by_ωB97M-V_kJ_per_mol": -121.5, "centre": "Si2", "centre's_charge": 1.39, "centre's_neighbours": [{"atoms": "Si2–N5", "group": "NH(Si), which leaves", "length_ang": 1.76, "bond_order": 0.71, "charge": -1.19, "hydrogen_bonds_accepted": 0}, {"atoms": "Si2–N1", "group": "NH₃", "length_ang": 1.996, "bond_order": 0.44, "charge": -0.76, "hydrogen_bonds_accepted": 0, "angle_from_the_leaving_atom": 97}, {"atoms": "Si2–N3", "group": "NH₃", "length_ang": 1.997, "bond_order": 0.44, "charge": -0.75, "hydrogen_bonds_accepted": 0, "angle_from_the_leaving_atom": 97}, {"atoms": "Si2–Si4", "group": "SiH₃", "length_ang": 2.382, "bond_order": 0.88, "charge": 0.3, "angle_from_the_leaving_atom": 102}, {"atoms": "Si2–F7", "group": "F", "length_ang": 2.194, "bond_order": 0.21, "charge": -0.6, "hydrogen_bonds_accepted": 1, "angle_from_the_leaving_atom": 178}, {"atoms": "Si2–O11", "group": "OH", "length_ang": 1.713, "bond_order": 0.63, "charge": -0.87, "hydrogen_bonds_accepted": 1, "angle_from_the_leaving_atom": 98}], "other_changing_bonds": [{"atoms": "F7–H24", "length_ang": 1.251, "bond_order": 0.31}, {"atoms": "O8–H24", "length_ang": 1.116, "bond_order": 0.52}, {"atoms": "O8–H27", "length_ang": 1.036, "bond_order": 0.63}, {"atoms": "O9–H27", "length_ang": 1.511, "bond_order": 0.2}]}, "intermediate 5", {"point": "saddle 11", "what": "Between the two ends of its descents, H26 moves from O8 to N5, H28 moves from O9 to O10 and H29 moves from O10 to O8.", "unstable_mode_per_cm": "700i", "that_mode_mostly_changes": ["O10–H29", "O8–H29"], "free_energy_at_25_C_kJ_per_mol": {"ωB97M-V": -61.7, "PBE0-D3(BJ)": -58.7, "r²SCAN-D4": -70.2, "LC-ωPBE-D3(BJ)": -63.7, "ωB97M-V in C-PCM": -60.7}, "energy_without_thermal_terms_by_ωB97M-V_kJ_per_mol": -142.7, "centre": "Si2", "centre's_charge": 1.46, "centre's_neighbours": [{"atoms": "Si2–N5", "group": "NH(Si), which leaves", "length_ang": 1.854, "bond_order": 0.6, "charge": -1.12, "hydrogen_bonds_accepted": 1}, {"atoms": "Si2–N1", "group": "NH₃", "length_ang": 2.036, "bond_order": 0.42, "charge": -0.75, "hydrogen_bonds_accepted": 0, "angle_from_the_leaving_atom": 175}, {"atoms": "Si2–N3", "group": "NH₃", "length_ang": 2.003, "bond_order": 0.42, "charge": -0.74, "hydrogen_bonds_accepted": 0, "angle_from_the_leaving_atom": 90}, {"atoms": "Si2–Si4", "group": "SiH₃", "length_ang": 2.409, "bond_order": 0.82, "charge": 0.21, "angle_from_the_leaving_atom": 95}, {"atoms": "Si2–F7", "group": "F", "length_ang": 1.734, "bond_order": 0.46, "charge": -0.64, "hydrogen_bonds_accepted": 0, "angle_from_the_leaving_atom": 92}, {"atoms": "Si2–O9", "group": "OH", "length_ang": 1.76, "bond_order": 0.57, "charge": -0.88, "hydrogen_bonds_accepted": 1, "angle_from_the_leaving_atom": 93}], "other_changing_bonds": [{"atoms": "N5–H26", "length_ang": 1.606, "bond_order": 0.21}, {"atoms": "O8–H26", "length_ang": 1.051, "bond_order": 0.63}, {"atoms": "O8–H29", "length_ang": 1.201, "bond_order": 0.43}, {"atoms": "O9–H28", "length_ang": 1.498, "bond_order": 0.2}, {"atoms": "O10–H28", "length_ang": 1.037, "bond_order": 0.63}, {"atoms": "O10–H29", "length_ang": 1.217, "bond_order": 0.41}]}, "intermediate 4", "saddle 5", "the products' complex"]}, "other_minima": [{"point": "intermediate 9", "what": "an adduct", "molecules": "Si₃H₁₅N₃O²⁺ + F⁻ + 3 H₂O", "free_energy_at_25_C_kJ_per_mol": {"ωB97M-V": -62.4, "PBE0-D3(BJ)": -60.7, "r²SCAN-D4": -63.4, "LC-ωPBE-D3(BJ)": -67.8, "ωB97M-V in C-PCM": -65.3}, "energy_without_thermal_terms_by_ωB97M-V_kJ_per_mol": -152.5, "centre": "Si2", "centre's_charge": 1.36, "centre's_neighbours": [{"atoms": "Si2–N5", "group": "NH₂(Si), which leaves", "length_ang": 2.018, "bond_order": 0.44, "charge": -0.94, "hydrogen_bonds_accepted": 0}, {"atoms": "Si2–N1", "group": "NH₃", "length_ang": 1.844, "bond_order": 0.61, "charge": -0.8, "hydrogen_bonds_accepted": 0, "angle_from_the_leaving_atom": 86}, {"atoms": "Si2–N3", "group": "NH₃", "length_ang": 1.999, "bond_order": 0.45, "charge": -0.77, "hydrogen_bonds_accepted": 0, "angle_from_the_leaving_atom": 176}, {"atoms": "Si2–Si4", "group": "SiH₃", "length_ang": 2.359, "bond_order": 0.93, "charge": 0.35, "angle_from_the_leaving_atom": 93}, {"atoms": "Si2–O11", "group": "OH", "length_ang": 1.637, "bond_order": 0.81, "charge": -0.91, "hydrogen_bonds_accepted": 0, "angle_from_the_leaving_atom": 92}], "imaginary_modes_counted_as_real_per_cm": ["31i"]}], "ways_into_side_wells": [{"from": "intermediate 2", "to": "intermediate 9", "point": "saddle 12", "what": "Between the two ends of its descents, H28 moves from F7 to N5.", "unstable_mode_per_cm": "384i", "that_mode_mostly_changes": ["F7–H28", "N5–H28"], "free_energy_at_25_C_kJ_per_mol": {"ωB97M-V": -56.4, "PBE0-D3(BJ)": -56.0, "r²SCAN-D4": -57.7, "LC-ωPBE-D3(BJ)": -64.3, "ωB97M-V in C-PCM": -54.6}, "energy_without_thermal_terms_by_ωB97M-V_kJ_per_mol": -135.1, "centre": "Si2", "centre's_charge": 1.36, "centre's_neighbours": [{"atoms": "Si2–N5", "group": "NH₂(Si), which leaves", "length_ang": 1.812, "bond_order": 0.65, "charge": -1.04, "hydrogen_bonds_accepted": 0}, {"atoms": "Si2–N1", "group": "NH₃", "length_ang": 2.002, "bond_order": 0.44, "charge": -0.76, "hydrogen_bonds_accepted": 0, "angle_from_the_leaving_atom": 89}, {"atoms": "Si2–N3", "group": "NH₃", "length_ang": 1.982, "bond_order": 0.47, "charge": -0.78, "hydrogen_bonds_accepted": 0, "angle_from_the_leaving_atom": 90}, {"atoms": "Si2–Si4", "group": "SiH₃", "length_ang": 2.362, "bond_order": 0.92, "charge": 0.34, "angle_from_the_leaving_atom": 120}, {"atoms": "Si2–O9", "group": "OH", "length_ang": 1.659, "bond_order": 0.76, "charge": -0.89, "hydrogen_bonds_accepted": 0, "angle_from_the_leaving_atom": 116}], "other_changing_bonds": [{"atoms": "N5–H28", "length_ang": 1.253, "bond_order": 0.46}, {"atoms": "F7–H28", "length_ang": 1.182, "bond_order": 0.37}]}], "net_reaction": {"about": "That bond's reaction with the neutral reagent, between separate molecules in the continuum with no explicit water, each at 1 mol/L but for water, which is pure. Against eight measured equilibria, ωB97M-V's net reactions are 28 kJ/mol (109%) too favourable for the four in which HF replaces a borate's OH, and 6 (47%) off on average for the rest. Against the NBS tables (Wagman et al., J. Phys. Chem. Ref. Data 11, Suppl. 2, 1982), ωB97M-V in SMD hydrates a lone HF 14 kJ/mol (43%) too weakly, and a water 4 kJ/mol (16%) too strongly, which by itself makes the side with HF too high.", "smiles": "F + N[Si](N)([SiH3])N[SiH3] >> N[SiH3] + N[Si](N)(F)[SiH3]", "free_energy_at_25_C_kJ_per_mol": {"ωB97M-V": -82.6, "PBE0-D3(BJ)": -77.0, "r²SCAN-D4": -87.1, "LC-ωPBE-D3(BJ)": -77.0, "CCSD(T)": -79.5, "ωB97M-V in C-PCM": -83.4}, "energy_without_thermal_terms_by_ωB97M-V_kJ_per_mol": -75.5}, "other_saddles_or_held_points": {"about": "These are the structures' own B3LYP-D4 energies, with no thermal terms, above the reactants' complex. None is on the paths above.", "list": [{"between": ["intermediate 9", "intermediate 4"], "is_a_saddle": true, "energy_kJ_per_mol": -7.0, "changing_bonds_ang": ["Si–F 2.67"]}, {"between": ["the reactants' complex", "intermediate 6"], "is_a_saddle": true, "energy_kJ_per_mol": 20.3, "changing_bonds_ang": ["Si–F 2.33"]}, {"between": ["the reactants' complex", "intermediate 7"], "is_a_saddle": true, "energy_kJ_per_mol": 26.3, "changing_bonds_ang": ["Si–F 2.46", "F–H 1.10", "O–H 1.25"]}]}, "starts_in_the_search": 28196, "series": ["Si–NHSiH₃, with NH₂ or SiH₃ on the centre, in which what changes is the number of SiH₃ groups on the centre", "Si(SiH₃)(NH₂)₂–NHSiH₃ with each etchant"], "structures_ang": {"the separate cluster": ["N -1.863 0.759 1.102", "Si -0.339 0.239 0.487", "N 1.097 1.177 0.689", "Si 0.111 -1.832 1.507", "N -0.532 0.161 -1.229", "Si 0.711 0.241 -2.428", "H -2.314 1.584 0.705", "H -2.051 0.699 2.101", "H 1.603 1.142 1.572", "H 1.153 2.115 0.291", "H 0.296 -1.729 2.983", "H -1.001 -2.795 1.269", "H 1.352 -2.442 0.951", "H -1.458 -0.099 -1.568", "H 1.833 -0.691 -2.141", "H 0.105 -0.131 -3.733", "H 1.297 1.601 -2.558"], "the reactants' complex": ["N -1.184 0.536 0.441", "Si -0.026 0.585 -0.969", "N 0.973 -0.878 -0.580", "Si -1.220 0.319 -2.967", "N 0.970 1.944 -0.850", "Si 1.113 3.338 -1.891", "F -0.373 -2.942 0.223", "O -2.693 -1.789 0.182", "O -0.188 -2.654 2.798", "O 2.450 0.301 1.511", "O 0.114 0.010 2.870", "H -1.756 1.390 0.488", "H -1.853 -0.281 0.367", "H 1.637 -0.633 0.196", "H 3.212 -0.128 1.928", "H -2.213 1.414 -3.075", "H -1.900 -0.996 -2.894", "H -0.263 0.354 -4.096", "H 1.588 1.948 -0.029", "H 0.197 3.105 -3.031", "H 2.506 3.484 -2.375", "H 0.722 4.578 -1.178", "H -0.708 0.435 1.378", "H 1.554 -1.165 -1.379", "H 0.413 -1.750 -0.267", "H -1.863 -2.343 0.152", "H 0.585 -3.145 3.112", "H -0.230 -2.821 1.814", "H -3.089 -1.867 -0.699", "H 1.717 0.243 2.170", "H -0.189 0.387 3.709", "H -0.004 -0.979 2.941"], "saddle 1": ["N -0.957 -0.626 0.791", "Si 0.644 -0.365 -0.055", "N 0.203 -1.513 -1.458", "Si 2.414 -1.361 1.093", "N 0.836 1.066 -0.947", "Si 1.737 2.526 -0.641", "F -2.625 1.081 -0.216", "O -1.475 2.659 1.544", "O -1.981 -0.027 -2.497", "O -1.163 -3.461 0.165", "O 0.727 1.138 1.910", "H -0.893 -0.427 1.795", "H -1.276 -1.609 0.694", "H -0.108 -2.441 -1.121", "H -0.603 -1.101 -1.992", "H 3.039 -2.391 0.226", "H 1.871 -1.999 2.317", "H 3.413 -0.328 1.453", "H -2.735 -0.532 -2.836", "H 2.934 2.218 0.175", "H 2.153 3.051 -1.964", "H 0.942 3.571 0.046", "H -1.717 0.027 0.393", "H 1.472 1.583 2.340", "H -1.234 3.498 1.123", "H 0.975 -1.654 -2.121", "H -2.316 0.434 -1.680", "H -1.948 2.140 0.838", "H -0.748 -4.080 0.787", "H -1.955 -3.919 -0.157", "H 0.401 1.050 -1.873", "H -0.027 1.791 1.872"], "intermediate 1": ["N -0.365 1.508 -0.495", "Si 0.894 0.157 -0.763", "N 1.785 1.369 -2.095", "Si 0.404 -1.428 -2.435", "N 2.307 0.163 0.209", "Si 2.786 -0.945 1.467", "F -2.865 0.654 -0.565", "O -3.099 1.291 1.940", "O -0.685 0.377 2.688", "O -2.232 -1.794 -0.243", "O 0.001 -0.829 0.548", "H -1.372 1.153 -0.559", "H -0.274 1.894 0.456", "H 2.124 2.250 -1.684", "H 2.607 0.916 -2.511", "H 1.473 -1.370 -3.467", "H -0.894 -1.116 -3.087", "H 0.352 -2.795 -1.863", "H 3.071 0.768 -0.091", "H 4.225 -0.685 1.715", "H 2.612 -2.360 1.056", "H 2.042 -0.737 2.732", "H -0.299 2.312 -1.128", "H -3.091 1.042 0.973", "H -2.750 -2.197 0.470", "H -1.612 0.696 2.500", "H -0.751 -0.203 3.462", "H -2.616 -0.875 -0.384", "H -0.234 -0.372 1.445", "H -3.864 0.833 2.320", "H 1.180 1.638 -2.881", "H -0.860 -1.315 0.268"], "saddle 2": ["N -2.398 -0.693 1.256", "Si -0.947 0.018 -0.010", "N -0.585 1.284 1.320", "Si -2.601 0.658 -1.557", "N -0.162 -1.504 0.118", "Si 1.302 -2.060 -0.640", "F 1.916 1.009 2.231", "O 0.714 0.629 -3.582", "O 1.769 -1.466 3.141", "O 2.497 1.558 -0.090", "O 0.384 0.774 -0.960", "H -2.892 -1.487 0.834", "H -3.122 -0.004 1.490", "H 0.381 1.147 1.739", "H -0.578 2.232 0.923", "H -2.145 0.397 -2.946", "H -3.882 -0.061 -1.329", "H -2.854 2.119 -1.416", "H 2.273 -1.487 3.968", "H 2.510 -1.348 -0.162", "H 1.252 -1.930 -2.118", "H 1.428 -3.497 -0.291", "H -2.026 -1.033 2.152", "H 1.068 -0.253 -3.780", "H -0.109 0.684 -4.094", "H -1.241 1.309 2.107", "H 2.364 1.362 0.920", "H 1.860 -0.536 2.812", "H 2.571 2.521 -0.186", "H 1.438 1.190 -0.566", "H -0.618 -2.227 0.673", "H 0.431 0.697 -1.958"], "intermediate 2": ["N -1.646 1.043 0.777", "Si -0.521 -0.622 0.705", "N 0.580 -2.307 0.490", "Si -1.948 -1.719 2.231", "N 0.844 0.264 1.292", "Si 2.492 -0.130 1.664", "F -0.567 2.941 -1.278", "O 1.657 2.232 -1.770", "O 1.518 -0.349 -2.366", "O -2.241 1.021 -2.358", "O -0.793 -0.775 -0.935", "H -1.275 1.791 0.170", "H -1.710 1.434 1.722", "H -0.020 -3.046 0.108", "H 1.343 -2.209 -0.190", "H -1.199 -2.722 3.036", "H -3.043 -2.437 1.520", "H -2.576 -0.746 3.165", "H 0.651 1.244 1.498", "H 3.119 1.083 2.238", "H 2.581 -1.247 2.642", "H 3.252 -0.553 0.459", "H -2.610 0.880 0.467", "H 0.417 2.631 -1.476", "H -1.702 1.818 -2.181", "H 1.395 -0.520 -3.312", "H 1.646 1.256 -2.008", "H 0.663 -0.595 -1.940", "H -1.378 -0.137 -1.420", "H 2.231 2.314 -0.992", "H 0.986 -2.691 1.350", "H -2.144 0.852 -3.307"], "saddle 3": ["N -0.735 -1.643 -2.031", "Si 0.333 -0.728 -0.592", "N 1.232 0.562 0.669", "Si 2.145 -0.485 -2.099", "N 0.664 -2.160 0.352", "Si -0.346 -2.923 1.519", "F -0.204 1.113 -1.829", "O -1.658 0.928 2.511", "O -0.688 3.220 -0.892", "O -0.589 3.252 1.661", "O -1.148 -0.304 0.148", "H -1.050 -0.987 -2.752", "H -0.203 -2.378 -2.508", "H 1.150 1.538 0.372", "H 0.817 0.508 1.604", "H 2.844 0.820 -1.934", "H 3.187 -1.541 -1.897", "H 1.720 -0.592 -3.523", "H -1.207 0.462 3.232", "H -1.665 -3.325 0.960", "H -0.630 -2.069 2.705", "H 0.350 -4.147 1.995", "H -1.475 0.390 1.700", "H 0.329 3.321 1.967", "H 2.231 0.370 0.786", "H -0.467 2.199 -1.331", "H -0.938 2.403 2.047", "H -0.648 3.206 0.140", "H -1.573 -2.093 -1.648", "H 1.579 -2.590 0.222", "H -1.589 3.485 -1.144", "H -1.765 0.187 -0.413"], "intermediate 3": ["N 0.613 -1.954 -1.686", "Si 0.873 -0.543 -0.224", "N -0.945 -1.156 0.335", "Si 3.099 -0.086 -1.010", "N 0.929 0.656 1.154", "Si 1.596 0.271 2.708", "F 1.406 -1.849 0.778", "O -1.521 1.908 1.695", "O 0.095 0.643 -1.307", "O -2.026 1.838 -0.808", "O -3.651 -0.196 -1.114", "H 1.128 -1.723 -2.541", "H -0.359 -2.109 -1.977", "H -1.185 -0.783 1.257", "H -0.995 -2.174 0.426", "H 3.370 1.385 -1.096", "H 3.443 -0.607 -2.376", "H 4.182 -0.621 -0.126", "H 1.248 1.568 0.817", "H 1.606 1.516 3.524", "H 2.989 -0.251 2.696", "H 0.740 -0.725 3.399", "H 0.973 -2.860 -1.369", "H -1.706 -0.874 -0.293", "H -1.322 2.779 2.073", "H -0.633 1.455 1.578", "H 0.283 0.571 -2.253", "H -1.116 1.357 -1.075", "H -1.927 1.964 0.208", "H -2.736 1.133 -0.938", "H -4.078 -0.269 -1.983", "H -4.374 -0.265 -0.471"], "saddle 4": ["N 0.654 -1.909 -1.765", "Si 0.836 -0.518 -0.282", "N -0.971 -1.133 0.238", "Si 3.097 -0.075 -1.000", "N 0.885 0.655 1.169", "Si 1.530 0.151 2.714", "F 1.373 -1.837 0.707", "O -1.413 1.832 1.614", "O 0.035 0.628 -1.361", "O -2.127 1.915 -0.693", "O -3.701 -0.260 -1.049", "H 0.978 -1.530 -2.660", "H -0.301 -2.241 -1.939", "H -1.221 -0.815 1.178", "H -1.022 -2.155 0.277", "H 3.244 1.184 -1.803", "H 3.704 -1.141 -1.861", "H 4.049 0.090 0.142", "H 1.324 1.530 0.868", "H 1.560 1.346 3.601", "H 2.906 -0.404 2.675", "H 0.622 -0.850 3.321", "H 1.220 -2.740 -1.571", "H -1.734 -0.822 -0.376", "H -1.231 2.719 1.969", "H -0.470 1.345 1.477", "H 0.644 1.172 -1.879", "H -1.289 1.477 -1.054", "H -1.830 1.930 0.528", "H -2.824 1.221 -0.822", "H -4.091 -0.359 -1.932", "H -4.437 -0.408 -0.433"], "intermediate 4": ["N 2.941 -0.261 -0.911", "Si 0.972 -0.370 -0.688", "N 1.194 0.140 1.187", "Si 1.102 -2.721 -0.208", "N -1.029 -0.391 -0.439", "Si -2.038 -0.620 -1.920", "F 0.794 -0.743 -2.354", "O -0.568 3.127 0.436", "O -1.215 -0.501 2.652", "O -2.458 1.821 1.911", "O 0.855 1.329 -1.025", "H 3.207 -0.614 -1.836", "H 3.273 0.709 -0.863", "H -1.301 -1.086 0.267", "H 2.004 -0.310 1.625", "H 1.418 -3.058 1.214", "H -0.181 -3.422 -0.518", "H 2.154 -3.390 -1.031", "H -1.292 0.507 -0.012", "H -3.451 -0.529 -1.487", "H -1.721 0.474 -2.856", "H -1.757 -1.957 -2.471", "H 0.761 1.530 -1.967", "H -3.227 1.665 1.342", "H 0.374 -0.115 1.776", "H -0.925 3.796 -0.167", "H -0.054 2.504 -0.139", "H -1.812 2.317 1.345", "H -1.713 0.331 2.449", "H 1.328 1.151 1.299", "H -1.133 -0.522 3.617", "H 3.495 -0.794 -0.231"], "saddle 5": ["N 1.729 -0.631 0.038", "Si 0.077 0.162 0.700", "N -1.439 1.082 1.553", "Si -0.504 0.982 -1.443", "N 1.272 2.482 0.579", "Si 2.202 2.860 2.027", "F 0.839 0.308 2.172", "O -1.640 -2.997 -2.474", "O -0.732 -1.312 0.891", "O 0.988 -2.211 -2.240", "O -3.079 -1.851 -0.422", "H 2.195 -1.209 0.745", "H 1.545 -1.238 -0.789", "H -2.327 0.917 1.067", "H -1.319 2.099 1.602", "H -1.369 0.033 -2.195", "H -1.253 2.265 -1.332", "H 0.707 1.237 -2.269", "H 1.854 2.462 -0.263", "H 2.881 4.179 1.910", "H 3.238 1.820 2.203", "H 1.276 2.916 3.178", "H 2.417 0.071 -0.254", "H -1.571 0.758 2.518", "H -1.745 -3.959 -2.424", "H 0.537 3.172 0.398", "H -0.244 -2.128 0.709", "H -2.204 -2.638 -1.745", "H 0.049 -2.517 -2.299", "H 1.522 -3.007 -2.384", "H -2.295 -1.639 0.138", "H -3.608 -2.468 0.105"], "the products' complex": ["N 0.843 -1.897 -0.685", "Si -0.497 -1.401 0.672", "N -1.619 -0.879 2.214", "Si -2.079 -2.933 -0.164", "N 0.659 1.142 -2.012", "Si 0.339 2.859 -2.156", "F 0.603 -1.904 1.785", "O 3.075 -0.065 -0.322", "O -0.473 0.186 0.226", "O 1.716 1.544 1.489", "O -2.088 2.345 0.950", "H 0.520 -1.772 -1.651", "H 1.131 -2.878 -0.599", "H -2.508 -0.456 1.927", "H -1.850 -1.669 2.827", "H -2.221 -2.733 -1.631", "H -1.599 -4.321 0.072", "H -3.405 -2.765 0.483", "H 1.641 0.901 -1.840", "H 0.747 3.498 -0.884", "H 1.072 3.507 -3.275", "H -1.116 3.022 -2.378", "H 2.714 0.514 0.391", "H 1.706 -1.323 -0.579", "H 0.858 1.167 1.209", "H 3.908 -0.415 0.027", "H -1.147 -0.184 2.805", "H 0.342 0.584 -2.810", "H 1.802 1.304 2.424", "H -1.494 2.942 1.430", "H -1.521 1.580 0.709", "H -0.060 0.500 -0.655"], "saddle 6": ["N 0.569 -1.898 -1.738", "Si 0.837 -0.562 -0.229", "N -0.980 -1.125 0.304", "Si 3.045 -0.092 -1.056", "N 0.944 0.599 1.177", "Si 1.599 0.159 2.720", "F 1.370 -1.896 0.716", "O -1.501 1.911 1.796", "O 0.009 0.654 -1.325", "O -2.019 1.848 -0.782", "O -3.601 -0.284 -1.163", "H 0.741 -1.461 -2.648", "H -0.359 -2.329 -1.809", "H -1.238 -0.710 1.203", "H -1.019 -2.139 0.445", "H 3.165 1.291 -1.625", "H 3.560 -0.995 -2.136", "H 4.066 -0.156 0.032", "H 1.262 1.523 0.871", "H 1.637 1.382 3.568", "H 2.977 -0.401 2.701", "H 0.715 -0.834 3.381", "H 1.235 -2.672 -1.650", "H -1.743 -0.889 -0.345", "H -1.285 2.772 2.185", "H -0.626 1.456 1.653", "H 0.610 1.249 -1.799", "H -0.996 1.273 -1.063", "H -1.944 1.972 0.214", "H -2.726 1.161 -0.925", "H -3.919 -0.418 -2.070", "H -4.386 -0.392 -0.603"], "intermediate 5": ["N -1.353 1.599 0.726", "Si 0.126 0.288 0.751", "N 1.657 -0.936 0.456", "Si 1.109 1.242 2.720", "N -0.866 -0.971 1.531", "Si -1.634 -2.363 0.883", "F 1.008 1.453 -0.214", "O 2.959 1.113 -2.082", "O 1.061 -0.624 -2.961", "O -2.880 0.512 -1.646", "O -0.510 -0.377 -0.915", "H -1.020 2.554 0.564", "H -1.848 1.597 1.622", "H 1.500 -1.625 -0.287", "H 2.524 -0.445 0.218", "H 0.886 2.718 2.814", "H 2.593 1.057 2.755", "H 0.606 0.678 4.012", "H -0.941 -0.887 2.543", "H -0.711 -3.237 0.107", "H -2.160 -3.162 2.024", "H -2.785 -2.070 -0.016", "H -2.067 1.411 0.008", "H 2.335 1.394 -1.381", "H -3.564 -0.178 -1.641", "H 0.112 -0.460 -1.715", "H 1.836 -0.039 -2.762", "H 1.420 -1.523 -3.019", "H -1.400 -0.074 -1.259", "H 3.109 1.902 -2.624", "H 1.841 -1.477 1.306", "H -2.938 0.930 -2.520"], "saddle 7": ["N -1.881 1.489 1.100", "Si -0.206 0.496 0.768", "N 1.303 -0.443 -0.100", "Si -1.183 -1.572 1.405", "N 0.694 1.104 2.127", "Si 0.547 0.772 3.811", "F 0.106 1.703 -0.361", "O 1.235 1.651 -2.919", "O 1.710 -0.981 -3.548", "O -0.526 -2.239 -2.640", "O -1.545 -0.177 -1.222", "H -1.722 2.502 1.070", "H -2.294 1.285 2.016", "H 1.052 -0.879 -0.994", "H 2.077 0.201 -0.301", "H -0.952 -2.610 0.365", "H -2.649 -1.456 1.632", "H -0.576 -2.088 2.666", "H 1.443 1.754 1.883", "H 1.402 -0.350 4.288", "H 0.921 1.980 4.590", "H -0.864 0.409 4.102", "H -2.600 1.278 0.401", "H 0.637 2.072 -3.556", "H 0.328 -1.861 -2.974", "H -0.272 -2.940 -2.021", "H 1.563 -0.031 -3.314", "H 2.538 -1.225 -3.108", "H -1.564 0.563 -1.849", "H 0.779 1.720 -2.059", "H 1.694 -1.183 0.492", "H -1.198 -0.946 -1.749"], "intermediate 6": ["N -1.083 0.838 -0.359", "Si 0.579 0.607 -1.177", "N 0.434 -1.317 -0.661", "Si 0.505 0.142 -3.479", "N 1.975 0.762 -0.184", "Si 2.870 2.215 0.135", "F 0.584 2.302 -1.518", "O 0.073 -1.398 2.250", "O -2.284 -2.701 1.747", "O -2.606 -1.545 -0.706", "O -0.484 1.285 2.445", "H -0.957 1.010 0.661", "H -1.732 0.025 -0.459", "H -0.397 -1.777 -1.051", "H 0.389 -1.451 0.367", "H 0.580 -1.309 -3.799", "H 1.641 0.827 -4.154", "H -0.758 0.676 -4.060", "H 2.334 -0.066 0.288", "H 4.006 1.824 1.009", "H 3.418 2.839 -1.095", "H 2.069 3.240 0.852", "H -1.565 1.663 -0.729", "H 0.683 -1.720 2.930", "H -1.453 -2.243 2.024", "H -0.064 -0.440 2.435", "H -2.942 -2.465 2.418", "H -2.601 -1.985 0.182", "H 0.244 1.917 2.560", "H 1.245 -1.847 -0.993", "H -3.539 -1.471 -0.957", "H -1.164 1.562 3.080"], "saddle 8": ["N 1.565 -1.410 -2.368", "Si 0.847 0.205 -1.370", "N 1.914 -0.235 -0.025", "Si 1.576 1.702 -3.031", "N -0.739 -0.490 -1.429", "Si -2.210 0.208 -0.842", "F 0.226 1.575 -0.449", "O -3.053 -0.893 3.228", "O -0.067 2.067 2.209", "O 0.643 -1.837 1.610", "O -0.409 -0.374 3.231", "H 1.121 -1.523 -3.286", "H 2.574 -1.355 -2.543", "H 2.154 0.548 0.585", "H 2.780 -0.723 -0.255", "H 2.549 2.681 -2.468", "H 2.231 1.047 -4.198", "H 0.420 2.484 -3.554", "H -0.860 -1.391 -1.888", "H -2.513 1.528 -1.453", "H -3.302 -0.732 -1.207", "H -2.236 0.382 0.632", "H 0.070 1.928 1.247", "H -3.432 -0.469 2.441", "H -3.540 -0.508 3.974", "H 1.408 -2.289 -1.861", "H -0.284 0.557 2.886", "H 0.737 2.511 2.519", "H -0.044 -2.300 1.101", "H 1.152 -1.206 0.928", "H 0.116 -1.153 2.383", "H -1.392 -0.537 3.253"], "intermediate 7": ["N 2.572 1.825 0.258", "Si 0.578 1.464 0.413", "N 0.950 0.298 1.671", "Si 0.100 3.700 0.970", "N 0.563 0.973 -1.251", "Si -0.816 0.557 -2.208", "F -1.149 1.096 0.540", "O 1.419 -2.136 0.481", "O -2.453 -1.188 1.119", "O -1.446 -3.643 -2.135", "O -0.918 -3.093 0.349", "H 2.980 2.188 1.126", "H 2.784 2.516 -0.469", "H 0.174 0.068 2.292", "H 1.782 0.450 2.240", "H -0.840 4.296 -0.021", "H 1.297 4.588 1.025", "H -0.565 3.784 2.302", "H 1.440 0.982 -1.769", "H -1.846 1.628 -2.243", "H -0.326 0.342 -3.595", "H -1.491 -0.691 -1.770", "H -1.991 -0.337 0.943", "H 1.983 -2.646 1.083", "H 1.289 -1.237 0.923", "H -2.126 -4.328 -2.241", "H -2.615 -1.204 2.075", "H -1.540 -2.341 0.667", "H -1.811 -2.856 -2.572", "H 3.105 0.979 0.020", "H -1.140 -3.306 -0.619", "H 0.058 -2.729 0.395"], "saddle 9": ["N 0.315 -1.724 -1.604", "Si 0.576 0.189 -1.048", "N 1.716 -0.353 0.106", "Si 1.113 0.902 -3.226", "N -1.186 0.245 -0.603", "Si -2.042 1.803 -0.487", "F 0.735 1.847 -0.476", "O -0.400 -3.289 0.873", "O 1.077 2.519 2.162", "O -1.408 -0.927 1.621", "O 0.095 0.289 3.381", "H -0.393 -1.848 -2.335", "H 1.182 -2.119 -1.983", "H 2.237 0.296 0.686", "H 2.031 -1.311 0.213", "H 0.059 1.805 -3.766", "H 2.389 1.670 -3.209", "H 1.275 -0.219 -4.195", "H -1.744 -0.402 -1.171", "H -3.487 1.467 -0.507", "H -1.707 2.450 0.797", "H -1.734 2.692 -1.627", "H 0.989 2.332 1.204", "H -1.025 -4.031 0.852", "H 0.370 -3.620 1.362", "H 0.037 -2.331 -0.813", "H 0.465 1.116 2.974", "H 2.029 2.630 2.309", "H -1.289 -0.350 0.590", "H -1.035 -1.838 1.457", "H -0.825 -0.472 2.314", "H -0.415 0.586 4.150"], "intermediate 8": ["N 1.979 -1.164 0.921", "Si 0.349 -1.402 0.388", "N 0.903 -0.637 -1.399", "Si -0.602 -3.318 -0.585", "N -0.822 0.044 0.499", "Si -2.004 0.121 1.874", "F -0.157 -1.902 1.954", "O -1.878 0.401 -2.098", "O 2.701 1.532 1.519", "O 0.453 2.577 0.482", "O -0.457 2.732 -2.126", "H 2.244 -1.652 1.775", "H -2.828 0.554 -2.210", "H 1.598 -1.238 -1.858", "H 1.330 0.294 -1.325", "H -0.082 -4.528 0.105", "H -0.320 -3.445 -2.040", "H -2.079 -3.281 -0.400", "H -1.353 0.116 -0.406", "H -2.842 1.302 1.572", "H -2.820 -1.106 1.864", "H -1.258 0.328 3.127", "H 0.120 -0.544 -2.057", "H -0.042 2.717 -1.232", "H 2.740 -1.218 0.245", "H 2.429 0.587 1.389", "H 0.054 3.216 1.092", "H 2.774 1.644 2.480", "H 1.321 2.311 0.889", "H -0.289 0.952 0.508", "H 0.285 2.720 -2.750", "H -1.446 1.288 -2.198"], "held point 1": ["N 0.370 0.575 2.651", "Si 0.210 1.642 1.335", "N -1.428 1.332 0.602", "Si 1.998 1.669 -0.174", "N 0.512 -1.103 -0.676", "Si 1.839 -2.185 -0.448", "F -0.044 3.176 1.830", "O -1.453 1.944 -2.104", "O -0.427 -2.214 2.268", "O -2.595 -1.206 0.960", "O -0.060 0.013 -3.503", "H 1.312 0.434 3.021", "H -2.347 1.996 -2.474", "H -1.791 0.349 0.709", "H -1.451 1.548 -0.434", "H 2.950 0.584 0.143", "H 2.685 2.973 0.040", "H 1.524 1.608 -1.572", "H 0.307 -0.811 -1.635", "H 1.494 -3.628 -0.597", "H 2.426 -2.015 0.904", "H 2.863 -1.847 -1.469", "H -2.141 1.940 1.029", "H -0.987 1.261 -2.644", "H -0.290 0.658 3.428", "H -0.357 -1.326 -0.195", "H -0.571 -2.554 3.164", "H -0.069 -1.306 2.393", "H -1.895 -1.707 1.447", "H -2.756 -1.711 0.149", "H 0.723 0.369 -3.953", "H -0.550 -0.459 -4.195"], "held point 2": ["N -1.453 0.686 -0.243", "Si 0.063 0.118 -1.049", "N 0.782 1.760 -1.499", "Si -0.393 -1.075 -3.016", "N 1.092 -0.520 0.124", "Si 1.860 -2.078 0.316", "F -2.334 -1.263 1.204", "O 1.765 2.899 0.885", "O -0.748 -0.387 3.092", "O -0.707 2.156 2.004", "O -1.309 -2.914 -0.536", "H -1.915 -0.131 0.293", "H -1.246 1.390 0.518", "H 1.590 1.661 -2.130", "H 0.120 2.388 -1.977", "H 0.031 -0.193 -4.133", "H -1.855 -1.296 -3.089", "H 0.365 -2.341 -3.059", "H 1.249 0.103 0.924", "H 3.251 -1.848 0.775", "H 1.864 -2.756 -0.996", "H 1.170 -2.916 1.325", "H -2.150 1.096 -0.878", "H 2.580 2.462 1.180", "H -0.643 1.307 2.505", "H -1.182 -0.490 3.951", "H -1.379 -0.780 2.427", "H 0.211 2.409 1.773", "H -1.750 -2.357 0.158", "H 1.962 3.849 0.912", "H 1.140 2.269 -0.649", "H -2.030 -3.206 -1.112"], "saddle 10": ["N -1.334 1.543 0.739", "Si 0.055 0.112 0.789", "N 1.675 -1.023 0.513", "Si 1.138 1.223 2.597", "N -0.908 -1.101 1.626", "Si -1.820 -2.371 0.912", "F 1.243 1.678 -0.186", "O 2.510 1.246 -2.136", "O 1.232 -0.812 -2.881", "O -2.790 0.613 -1.703", "O -0.346 -0.338 -0.814", "H -0.930 2.439 0.453", "H -1.761 1.683 1.659", "H 1.476 -1.817 -0.104", "H 2.457 -0.512 0.094", "H 0.806 2.676 2.670", "H 2.625 1.125 2.519", "H 0.768 0.660 3.935", "H -0.913 -1.076 2.645", "H -0.994 -3.297 0.087", "H -2.435 -3.168 2.008", "H -2.920 -1.892 0.030", "H -2.101 1.343 0.082", "H 1.912 1.487 -1.225", "H -3.439 -0.101 -1.799", "H 0.603 -0.742 -2.105", "H 2.068 0.398 -2.535", "H 1.718 -1.643 -2.757", "H -1.184 0.006 -1.191", "H 2.410 1.966 -2.783", "H 2.017 -1.419 1.393", "H -2.839 1.117 -2.531"], "saddle 11": ["N 0.232 -2.192 -1.097", "Si 0.346 -0.596 0.161", "N -1.532 -1.083 0.662", "Si 2.663 -0.299 -0.427", "N 0.304 0.798 1.383", "Si 0.807 0.576 3.039", "F 0.749 -1.751 1.391", "O -2.018 2.081 1.411", "O -0.315 0.404 -1.127", "O -2.346 1.898 -0.968", "O 0.816 -0.452 -3.530", "H 0.584 -1.937 -2.028", "H -0.707 -2.576 -1.250", "H -1.788 -0.702 1.577", "H -1.680 -2.094 0.735", "H 3.256 -1.353 -1.315", "H 3.570 -0.262 0.763", "H 2.934 0.989 -1.146", "H 0.765 1.613 0.968", "H 0.790 1.909 3.700", "H 2.168 0.011 3.221", "H -0.169 -0.296 3.737", "H 0.809 -2.965 -0.753", "H -2.221 -0.726 -0.005", "H -1.845 2.998 1.682", "H -1.102 1.569 1.464", "H 0.043 0.225 -2.022", "H -1.541 1.265 -1.130", "H -2.268 2.049 0.237", "H -3.152 1.401 -1.183", "H 0.233 -0.501 -4.304", "H 1.614 -0.001 -3.847"], "intermediate 9": ["N -0.004 0.936 1.329", "Si 0.178 1.093 -0.500", "N 0.260 3.082 -0.313", "Si 2.369 1.058 -1.374", "N 0.028 -0.919 -0.558", "Si -0.174 -1.632 -2.205", "F -1.948 -0.904 1.452", "O -3.350 -0.091 -0.574", "O 1.853 -1.082 1.930", "O -0.333 -2.467 2.803", "O -1.211 1.279 -1.346", "H -0.862 0.357 1.540", "H -0.061 1.809 1.864", "H 0.334 3.529 -1.234", "H 1.041 3.441 0.250", "H 2.396 1.795 -2.663", "H 3.253 1.757 -0.406", "H 2.852 -0.330 -1.577", "H 2.570 -1.049 2.579", "H -1.620 -1.688 -2.482", "H 0.526 -0.743 -3.155", "H 0.436 -2.978 -2.198", "H 0.788 0.371 1.717", "H -3.567 -0.851 -1.135", "H -0.600 3.457 0.105", "H 0.847 -1.325 -0.085", "H -2.931 -0.477 0.244", "H 1.159 -1.674 2.318", "H -1.008 -1.935 2.301", "H -0.418 -3.371 2.468", "H -0.775 -1.182 0.050", "H -2.027 0.732 -1.144"], "saddle 12": ["N 2.027 -1.573 0.942", "Si 1.309 0.233 0.458", "N 0.633 2.008 -0.105", "Si 0.605 0.576 2.687", "N 0.207 -0.574 -0.732", "Si 0.847 -1.122 -2.320", "F -0.845 -2.404 0.477", "O -2.609 -0.689 1.591", "O 2.843 0.556 -0.086", "O -2.223 1.700 0.191", "O -2.579 0.900 -2.475", "H 1.291 -2.219 1.252", "H 2.713 -1.509 1.702", "H 1.053 2.781 0.425", "H 0.801 2.220 -1.097", "H 0.143 -0.694 3.299", "H 1.796 1.052 3.442", "H -0.458 1.605 2.782", "H -2.410 1.452 -0.741", "H -0.272 -1.788 -3.017", "H 1.950 -2.065 -2.044", "H 1.328 0.049 -3.083", "H -3.512 -1.021 1.476", "H -2.368 0.868 0.699", "H -0.399 2.058 0.040", "H -2.027 -1.388 1.212", "H -2.613 -0.065 -2.576", "H -0.332 -1.544 -0.149", "H 2.519 -2.038 0.171", "H -0.610 0.019 -0.926", "H 3.051 1.436 -0.431", "H -1.860 1.180 -3.063"]}, "run_times": ["search by a learned potential (OrbMol-v2) plus a model of solvation, 3 runs (32 atoms): 821 to 1,001 s each on 32 vCPUs (AMD EPYC, Intel Xeon).", "convergence of saddles, with the descents to their ends, by B3LYP-D4 in C-PCM water, in PySCF, 32 runs (32 atoms): 371 to 1,296 s each on 16 vCPUs (AMD EPYC, Intel Xeon).", "relaxation of the lowest candidates by B3LYP-D4 in C-PCM water, in PySCF, 17 runs (32 atoms): 53 to 964 s each on 16 vCPUs (AMD EPYC, Intel Xeon).", "vibrations by B3LYP-D4 in C-PCM water, in PySCF, 27 runs (32 atoms): 517 to 1,741 s each on 32 vCPUs (AMD EPYC, Intel Xeon).", "def2-TZVPD single points in PySCF, in four functionals in SMD water, and in ωB97M-V also in C-PCM and a vacuum, 33 runs (32 atoms): 430 to 784 s each on 8 vCPUs (AMD EPYC, Intel Xeon).", "search by a learned potential (OrbMol-v2) plus a model of solvation, 4 runs (12 to 17 atoms): 79 to 392 s each on 16 vCPUs (AMD EPYC, Intel Xeon).", "relaxation of the lowest candidates by B3LYP-D4 in C-PCM water, in PySCF, 9 runs (2 to 17 atoms): 12 to 209 s each on 4 vCPUs (AMD EPYC, Intel Xeon).", "vibrations by B3LYP-D4 in C-PCM water, in PySCF (17 atoms): 169 s on 16 vCPUs (AMD EPYC).", "vibrations by B3LYP-D4 in C-PCM water, in PySCF, 4 runs (2 to 15 atoms): 7 to 311 s each on 4 vCPUs (AMD EPYC, Intel Xeon).", "search by a learned potential (OrbMol-v2) plus a model of solvation, 2 runs (2 to 7 atoms): 11 to 22 s each on 4 vCPUs (AMD EPYC).", "def2-TZVPD single points in PySCF, in four functionals in SMD water, and in ωB97M-V also in C-PCM and a vacuum, 5 runs (2 to 17 atoms): 11 to 273 s each on 4 vCPUs (AMD EPYC, Intel Xeon)."]}